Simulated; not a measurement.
{"formula": "Ba2LaV3O11", "space_group": "P2_1/c", "property": "electric field gradients and quadrupole couplings", "method": {"name": "r²SCAN", "program": "dft", "known_error": "In our tests on 74 crystals, 83 quadrupole couplings of various elements lay typically 10% from the measured ones, and within 25% four times in five, though small ones can be far off."}, "notes": ["The gradients are for atoms at rest. Vzz is the tensor's principal value of largest size. A coupling is the size of eQVzz/h, for the isotope's tabulated quadrupole moment Q (Stone, IAEA, INDC(NDS)-0833, 2021). A site's number counts its element's sites in the structure's order.", "The remaining notes are on the crystal's structure and ground state.", "In our tests on thirteen oxides of pentavalent V, the gap in r²SCAN was from 13% narrower than the measured one to 30% wider, and more often wider."], "caution": "Some of these results are doubtful; see the notes after them.", "values": {"sites": {"Ba1": {"Vzz_1e21_V_per_m2": -6.1, "asymmetry": 0.98, "isotope": "137Ba", "quadrupole_coupling_size_MHz": 34.8, "highest_NQR_line_MHz": 20.0}, "Ba2": {"Vzz_1e21_V_per_m2": -7.91, "asymmetry": 0.49, "isotope": "137Ba", "quadrupole_coupling_size_MHz": 45.1, "highest_NQR_line_MHz": 23.4}, "La": {"Vzz_1e21_V_per_m2": -7.18, "asymmetry": 0.65, "isotope": "139La", "quadrupole_coupling_size_MHz": 35.8, "highest_NQR_line_MHz": 7.32}, "V1": {"Vzz_1e21_V_per_m2": 2.08, "asymmetry": 0.82, "Vzz_axis": "at 57° to its shortest bond (to O)", "isotope": "51V", "quadrupole_coupling_size_MHz": 2.61, "highest_NQR_line_MHz": 0.519}, "V2": {"Vzz_1e21_V_per_m2": 2.08, "asymmetry": 0.86, "Vzz_axis": "at 56° to its shortest bond (to O)", "isotope": "51V", "quadrupole_coupling_size_MHz": 2.61, "highest_NQR_line_MHz": 0.515}, "V3": {"Vzz_1e21_V_per_m2": -4.66, "asymmetry": 0.5, "Vzz_axis": "towards a neighbouring O", "isotope": "51V", "quadrupole_coupling_size_MHz": 5.86, "highest_NQR_line_MHz": 1.22}, "O1": {"Vzz_1e21_V_per_m2": -2.04, "asymmetry": 0.68, "isotope": "17O", "quadrupole_coupling_size_MHz": 1.27, "highest_NQR_line_MHz": 0.353}, "O2": {"Vzz_1e21_V_per_m2": -2.06, "asymmetry": 0.7, "isotope": "17O", "quadrupole_coupling_size_MHz": 1.28, "highest_NQR_line_MHz": 0.356}, "O3": {"Vzz_1e21_V_per_m2": -1.57, "asymmetry": 0.96, "isotope": "17O", "quadrupole_coupling_size_MHz": 0.969, "highest_NQR_line_MHz": 0.258}, "O4": {"Vzz_1e21_V_per_m2": -1.61, "asymmetry": 0.96, "isotope": "17O", "quadrupole_coupling_size_MHz": 0.998, "highest_NQR_line_MHz": 0.266}, "O5": {"Vzz_1e21_V_per_m2": 3.91, "asymmetry": 0.05, "isotope": "17O", "quadrupole_coupling_size_MHz": 2.42, "highest_NQR_line_MHz": 0.726}, "O6": {"Vzz_1e21_V_per_m2": 0.71, "asymmetry": 0.35, "isotope": "17O", "quadrupole_coupling_size_MHz": 0.441, "highest_NQR_line_MHz": 0.129}, "O7": {"Vzz_1e21_V_per_m2": -1.84, "asymmetry": 0.72, "isotope": "17O", "quadrupole_coupling_size_MHz": 1.14, "highest_NQR_line_MHz": 0.316}, "O8": {"Vzz_1e21_V_per_m2": -1.85, "asymmetry": 0.71, "isotope": "17O", "quadrupole_coupling_size_MHz": 1.15, "highest_NQR_line_MHz": 0.318}, "O9": {"Vzz_1e21_V_per_m2": -2.97, "asymmetry": 0.18, "isotope": "17O", "quadrupole_coupling_size_MHz": 1.84, "highest_NQR_line_MHz": 0.548}, "O10": {"Vzz_1e21_V_per_m2": 1.78, "asymmetry": 0.98, "isotope": "17O", "quadrupole_coupling_size_MHz": 1.1, "highest_NQR_line_MHz": 0.293}, "O11": {"Vzz_1e21_V_per_m2": -1.81, "asymmetry": 0.97, "isotope": "17O", "quadrupole_coupling_size_MHz": 1.12, "highest_NQR_line_MHz": 0.297}}}, "structure": {"cell": {"a": 12.465, "b": 7.796, "c": 11.313, "beta": 103.1}, "sites": [["Ba", "4e", 0.0535, 0.2469, 0.3887], ["Ba", "4e", 0.2624, 0.7269, 0.9403], ["La", "4e", 0.4984, -0.0002, 0.2093], ["V", "4e", 0.1802, 0.0205, 0.1714], ["V", "4e", 0.1833, 0.0199, 0.6702], ["V", "4e", 0.4011, 0.2462, 0.4754], ["O", "4e", 0.1075, 0.5575, 0.7671], ["O", "4e", 0.1113, 0.5608, 0.0389], ["O", "4e", 0.1217, 0.5529, 0.5334], ["O", "4e", 0.126, 0.5553, 0.2792], ["O", "4e", 0.1657, 0.2497, 0.6667], ["O", "4e", 0.282, 0.14, 0.4459], ["O", "4e", 0.3105, 0.5574, 0.7137], ["O", "4e", 0.3142, 0.555, 0.193], ["O", "4e", 0.3834, 0.0365, 0.972], ["O", "4e", 0.4804, 0.2088, 0.3698], ["O", "4e", 0.4817, 0.2082, 0.6199]], "relaxed_in": "r²SCAN", "starting_structure": "a calculated one from the Materials Project"}, "ground_state": {"method": "r²SCAN", "program": "dft", "energy_above_hull_meV_per_atom": 6, "magnetic_order": "none"}, "notes_on_the_results": {"notes": ["By Löwdin's projections, V1's d orbitals hold 3.30 electrons, and dxy + dx²−y² − (dxz + dyz)/2 − dz² is +0.09, with z along the axis of Vzz; V2's d orbitals hold 3.30 electrons, and dxy + dx²−y² − (dxz + dyz)/2 − dz² is +0.09, with z along the axis of Vzz; V3's d orbitals hold 3.30 electrons, and dxy + dx²−y² − (dxz + dyz)/2 − dz² is −0.13, with z along the axis of Vzz. These counts move charge from anions to cations, so they compare only between sites with like neighbours, and to about 0.03 electron. A positive imbalance makes Vzz more positive, but uneven p orbitals, which aren't counted, often outweigh it.", "Where the asymmetry is near 1, Vzz's sign and axis say little."]}, "run_times": {"this_property": ["r²SCAN single point with electric field gradients (68 atoms, 36 k-points): 92 s on 16 vCPUs (Intel Xeon).", "r²SCAN single point (68 atoms, 36 k-points): 55 s on 16 vCPUs (AMD EPYC).", "Together these used 39 vCPU-minutes."]}}